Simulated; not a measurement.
{"formula": "TmOs2Si2", "space_group": "I4/mmm", "property": "optical response and colour of a metal", "method": {"name": "r²SCAN", "program": "our DFT code", "known_error": "In our tests on 21 metals, its reflectance near 633 nm missed the measured one by 4 percentage points in the median, but by 19 to 28 in copper, TiN and AuAl₂, and in an earlier test by 38 in VN."}, "notes": ["The spectrum is that of independent particles, without local fields or spin–orbit coupling. The free electrons' damping isn't calculated, but taken as 0.1 eV. The transitions between bands are smeared by 0.1 eV, and their lifetimes, which would smooth peaks and dips, are left out.", "A reflectance is a flat surface's at normal incidence, and the colour is that of its mirror reflection in daylight. They and ε are means over polarisations. The film is free-standing and has that mean ε, and the sunlight is AM1.5G. The sphere is far smaller than the wavelength, and a value for a range is a mean over photon energy.", "The 4f electrons of Tm are held in the core, so every transition from or to them is missing.", "The lowest plasmon is taken as the first energy at which ε₁ rises through zero with an ε₂ under 2, or under 5 if that zero is sharp. The strongest peak of energy loss can lie far higher. Over 8 eV ε₁ often grazes zero, so the plasmon can be many eV wide, and another zero could have counted. Its energy hasn't been tested against measurement.", "The remaining notes are on the crystal's structure and ground state.", "Tm is calculated as trivalent, with its 4f electrons held in the core, so their moment and levels are left out. Its PAW file is pslibrary's, regenerated with an added f projector that was set by agreement with VASP.", "The ground state's values with spin–orbit coupling are our DFT code's without it, plus the changes that VASP finds in r²SCAN, since our DFT code can't add it with our PAW files that hold 4f electrons in the core."], "structure": {"cell": {"a": 4.149, "c": 9.508}, "sites": [["Tm", "2a", 0, 0, 0], ["Os", "4d", 0, 0.5, 0.25], ["Si", "4e", 0, 0, 0.372]], "relaxed_in": "r²SCAN", "starting_structure": "a calculated one from the Materials Project"}, "values": {"unscreened_plasma_energy_of_free_electrons_eV": 4.76, "least_unscreened_plasma_energy_over_polarisations_eV": 4.45, "polarisation_of_plasmon_and_onset": "along c", "lowest_plasmon_eV": 21.33, "interband_onset_eV": null, "reflectance_percent": {"450 nm": 36, "550 nm": 36, "633 nm": 41, "650 nm": 45}, "permittivity_at_633_nm": {"ε1": -0.54, "ε2": 7.4}, "interband_ε2": {"0.5 eV": 46, "0.75 eV": 34, "1 eV": 25, "1.25 eV": 20, "1.5 eV": 13, "2 eV": 6.8, "3 eV": 11, "5 eV": 9.9}, "plasmonic_quality_−ε1/ε2_at_633_nm": 0.07, "colour_CIELAB": {"L*": 67, "a*": 2, "b*": 1, "C*": 3}, "sunlight_absorbed_by_an_opaque_piece_percent": 47, "daylight_through_a_10_nm_film_percent": 47, "width_of_hyperbolic_range_eV": 0.0, "absorption_of_a_small_sphere_in_water_um2_per_um3": {"400 to 700 nm": 19, "700 to 1350 nm": 8.0}, "mean_interband_ε2_from_800_to_2500_nm": 26}, "ground_state": {"method": "r²SCAN", "program": "our DFT code", "energy_above_hull_meV_per_atom": 0, "magnetic_order_without_4f_moments": "none"}, "notes_on_the_results": {"notes": ["The free electrons' plasma energy is 4.76 eV (4.5 across c and 5.3 along c). The plasmon is given for light polarised along c, where the crystal conducts best. That polarisation's ε₁ first rises through zero at 2.39 eV, but with an ε₂ of 5.9 that is too damped to count as a plasmon. The lowest zero that is sharp, or has little loss, is the plasmon at 21.33 eV.", "Up to 8 eV, the mean ε₂ of the transitions between bands has local peaks of 12 at 2.9 eV, 11 at 4.6 eV and 10 at 6.3 eV. For light polarised along c, the ε₂ of the transitions between bands is already over 1 at 0.3 eV, the lowest energy that is looked at, so no onset is given. A clear window, in which it stays under 1 just above the plasmon, is looked for only where the plasmon lies under 5 eV.", "At 633 nm, by axis, ε is 1.3 + 7.6i across c and −4.3 + 7.0i along c. Depending on the polarisation, it reflects 34% across c and 53% along c, a contrast of 19 points.", "Between 0.5 and 5 eV, a small sphere of it in water absorbs with its most prominent peak at 1.95 eV, where its cross-section for each volume is 23 μm² per μm³ and ε is −4.5 + 7.1i for the polarisation that absorbs most. By 5 eV that cross-section has risen further, to 40. The sphere's plasmon needs ε₁ near −3.5 and a small ε₂.", "From 1.91 eV to 2.39 eV, ε₁ is negative for one polarisation and positive for another, and that is the widest of several such stretches. But to count as hyperbolic it has to be larger in size than ε₂ in both, and no such range is 0.05 eV wide. Within that stretch it comes nearest at 2.03 eV, where ε is 3.3 + 7.1i across c and −3.3 + 6.9i along c."]}, "run_times": {"this_property": ["Our DFT code, r²SCAN single point with independent-particle optics (5 atoms, 864 k-points, 41 empty bands): 2.2 min on 4 vCPUs (AMD EPYC)."]}}